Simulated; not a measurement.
{"formula": "Cs2Pt3Po4", "space_group": "Fmmm", "property": "Bader charges", "method": {"name": "r²SCAN+rVV10, with Bader's analysis of the density", "program": "our DFT code", "known_error": "In our tests on over 100 crystals, our DFT code's and VASP's mean charges of an element differed by 0.01 e in the median, and by about 0.3 e at most, in perchlorates, where our DFT code's match a calculation with all the electrons."}, "notes": ["A Bader charge is not an oxidation state: in a salt it's usually smaller, and in an alloy it also counts how the atoms share the space.", "Our own script averages the atoms' charges, and gives any maximum of the density on a bond between two like atoms of a non-metal or metalloid to those atoms.", "The values leave out spin–orbit coupling.", "The remaining notes are on the crystal's structure and ground state.", "Nearly all the compounds of Po from which the hull is built are copies of like elements' compounds, so a missing competing phase is likelier than usual.", "The ground state's two gaps alone don't show whether spin–orbit coupling has inverted the bands.", "Without spin–orbit coupling, the gap in r²SCAN+rVV10 of a compound of Pb, Bi or Po can be far wider than the real one, as it is in PbTe and Bi₂Te₃.", "With spin–orbit coupling a gap in r²SCAN+rVV10 is usually too narrow, unless the bands are inverted, so it needn't be nearer the real one than the gap without."], "structure": {"cell": {"a": 7.075, "b": 12.412, "c": 14.255}, "sites": [["Cs", "8i", 0, 0, 0.3679], ["Pt", "4a", 0, 0, 0], ["Pt", "8e", 0.25, 0.25, 0], ["Po", "16m", 0, 0.1661, 0.1241]], "relaxed_in": "r²SCAN+rVV10", "starting_structure": "a guess, made by putting other elements into another crystal's structure, with its cell estimated from like compounds, by learned potentials and a fit to DFT's volumes"}, "values": {"mean_charges_e": {"Cs": 0.77, "Pt": -0.56, "Po": 0.04}, "mean_basin_volumes_Å3": {"Cs": 38.4, "Pt": 26.7, "Po": 39.0}}, "ground_state": {"method": "r²SCAN+rVV10", "program": "our DFT code", "energy_above_hull_meV_per_atom": 28, "magnetic_order": "none"}, "run_times": {"this_property": ["Our DFT code, r²SCAN+rVV10 single point with Bader charges (9 atoms, 160 k-points): 84 s on 4 vCPUs (Intel Xeon)."]}}